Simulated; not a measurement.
{"formula": "Cs2NaErF6", "space_group": "Fm-3m", "property": "infrared spectrum", "method": {"name": "r²SCAN, from the harmonic vibrations at Γ and the Born charges", "program": "our DFT code", "known_error": "In our tests of r²SCAN on 200 measured infrared and Raman lines of 41 crystals, half of the frequencies were within 1.6% and nine in ten within 7%, soft ones worst, but no intensity was compared with a measurement; none of those tests used our PAW files with 4f in the core."}, "notes": ["By symmetry, the optical modes are A1g + Eg + 2T2g, seen in Raman spectra alone; 4T1u, seen in infrared spectra alone; and T1g + T2u, seen in neither.", "Only a few kinds of bond are examined in naming a mode's motion, so it may also stretch others.", "The lines are at their harmonic, transverse frequencies. Stability away from Γ wasn't calculated. Intensities are areas, averaged over directions and for a mole of the formula as it's written. A relative one has the largest as 100, and is null where symmetry forbids the line. Only the main shares of the kinetic energy are given.", "The remaining notes are on the crystal's structure and ground state.", "Er is calculated as trivalent, with its 4f electrons held in the core, so their moment and levels are left out. Its PAW file is pslibrary's, regenerated with an added f projector that was set by agreement with VASP.", "The gap in r²SCAN is usually too narrow, but the 4f levels that are left out, above all Pr's and Tb's, can really lie inside a wide gap, and make the real one narrower still."], "caution": "Some of these results are doubtful; see the notes after them.", "values": {"infrared_active_lines": 4, "strongest_line_cm-1": 166, "its_intensity_km_per_mol": 768, "total_intensity_km_per_mol": 1849, "highest_polar_longitudinal_frequency_cm-1": 432, "lines": [{"frequency_cm-1": 72, "symmetry": "T2g", "relative_intensity": null, "raman_active": true, "kinetic_energy": "Cs 100%"}, {"frequency_cm-1": 86, "symmetry": "T1u", "relative_intensity": 17, "raman_active": false, "kinetic_energy": "Cs 53%, Er 29%, F 16%"}, {"frequency_cm-1": 91, "symmetry": "T1g", "relative_intensity": null, "raman_active": false, "kinetic_energy": "F 100%", "motion": "turns ErF₆ groups"}, {"frequency_cm-1": 134, "symmetry": "T2u", "relative_intensity": null, "raman_active": false, "kinetic_energy": "F 100%", "motion": "bends ErF₆ groups"}, {"frequency_cm-1": 166, "symmetry": "T1u", "relative_intensity": 100, "raman_active": false, "kinetic_energy": "F 76%, Er 24%", "motion": "bends ErF₆ groups"}, {"frequency_cm-1": 193, "symmetry": "T1u", "relative_intensity": 25, "raman_active": false, "kinetic_energy": "Na 94%"}, {"frequency_cm-1": 204, "symmetry": "T2g", "relative_intensity": null, "raman_active": true, "kinetic_energy": "F 100%", "motion": "bends ErF₆ groups"}, {"frequency_cm-1": 378, "symmetry": "T1u", "relative_intensity": 99, "raman_active": false, "kinetic_energy": "F 87%", "motion": "stretches Er–F antisymmetrically"}, {"frequency_cm-1": 382, "symmetry": "Eg", "relative_intensity": null, "raman_active": true, "kinetic_energy": "F 100%", "motion": "stretches Er–F antisymmetrically"}, {"frequency_cm-1": 481, "symmetry": "A1g", "relative_intensity": null, "raman_active": true, "kinetic_energy": "F 100%", "motion": "stretches Er–F symmetrically"}]}, "structure": {"cell": {"a": 8.986}, "sites": [["Cs", "8c", 0.25, 0.25, 0.25], ["Na", "4a", 0, 0, 0], ["Er", "4b", 0.5, 0.5, 0.5], ["F", "24e", 0.2608, 0, 0]], "relaxed_in": "r²SCAN", "starting_structure": "a calculated one from the Materials Project"}, "ground_state": {"method": "r²SCAN", "program": "our DFT code", "energy_above_hull_meV_per_atom": 0, "magnetic_order_without_4f_moments": "none"}, "notes_on_the_results": {"notes": ["The second strongest line, at 378 cm⁻¹, is 99% as strong as the strongest, so a small error could make them change places.", "The Born charges, as means over directions and each element's atoms, are 1.32 for Cs, 1.18 for Na, 3.43 for Er and −1.21 for F. A flat surface's strongest phonon polariton, at which the permittivity is −1, lies at 413 cm⁻¹, and most of its motion is that of lines of higher frequency than the one at 166 cm⁻¹."]}, "run_times": {"this_property": ["Our DFT code, r²SCAN DFPT Γ-point phonons, permittivity and Born charges with their ground state (10 atoms, 4×4×4 k-mesh): 2.2 min on 4 vCPUs (AMD EPYC)."]}}